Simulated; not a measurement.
{"formula": "Sr2GeO4", "space_group": "Fddd", "property": "infrared spectrum", "method": {"name": "r²SCAN, from the harmonic vibrations at Γ and the Born charges", "program": "dft", "known_error": "In our tests of r²SCAN on 200 measured infrared and Raman lines of 41 crystals, half of the frequencies were within 1.6% and nine in ten within 7%, soft ones worst, but no intensity was compared with a measurement."}, "notes": ["By symmetry, the optical modes are 4Ag + 6B1g + 5B2g + 6B3g, seen in Raman spectra alone; 5B1u + 4B2u + 5B3u, seen in infrared spectra alone; and 4Au, seen in neither.", "Only a few kinds of bond are examined in naming a mode's motion, so it may also stretch others.", "The lines are at their harmonic, transverse frequencies. Stability away from Γ wasn't calculated. Intensities are areas, averaged over directions and for a mole of the formula as it's written. A relative one has the largest as 100, and is null where symmetry forbids the line. Brackets give the direction of the field that is absorbed. Only the main shares of the kinetic energy are given.", "The remaining notes are on the crystal's structure and ground state.", "The gap in r²SCAN is typically 20 to 30% too narrow, by our tests."], "caution": "Some of these results are doubtful; see the notes after them.", "values": {"infrared_active_lines": 14, "strongest_line_cm-1": 685, "its_intensity_km_per_mol": 609, "total_intensity_km_per_mol": 3583, "highest_polar_longitudinal_frequency_cm-1": 770, "lines": [{"frequency_cm-1": 68, "symmetry": "B2g", "relative_intensity": null, "raman_active": true, "kinetic_energy": "Sr 62%, Ge 24%"}, {"frequency_cm-1": 73, "symmetry": "B3g", "relative_intensity": null, "raman_active": true, "kinetic_energy": "Sr 74%, O 15%"}, {"frequency_cm-1": 105, "symmetry": "B3u (∥ a)", "relative_intensity": 0, "raman_active": false, "kinetic_energy": "Sr 87%"}, {"frequency_cm-1": 106, "symmetry": "B1g", "relative_intensity": null, "raman_active": true, "kinetic_energy": "Ge 46%, Sr 29%, O 25%", "motion": "shifts GeO₄ groups"}, {"frequency_cm-1": 120, "symmetry": "B3g", "relative_intensity": null, "raman_active": true, "kinetic_energy": "Sr 66%, Ge 21%"}, {"frequency_cm-1": 140, "symmetry": "Ag", "relative_intensity": null, "raman_active": true, "kinetic_energy": "Sr 99%"}, {"frequency_cm-1": 152, "symmetry": "Au", "relative_intensity": null, "raman_active": false, "kinetic_energy": "Sr 100%"}, {"frequency_cm-1": 154, "symmetry": "B1u (∥ c)", "relative_intensity": 1, "raman_active": false, "kinetic_energy": "Sr 83%"}, {"frequency_cm-1": 169, "symmetry": "B3u (∥ a)", "relative_intensity": 46, "raman_active": false, "kinetic_energy": "Sr 42%, O 32%, Ge 26%"}, {"frequency_cm-1": 170, "symmetry": "B3g", "relative_intensity": null, "raman_active": true, "kinetic_energy": "Sr 46%, Ge 31%, O 22%"}, {"frequency_cm-1": 171, "symmetry": "B1g", "relative_intensity": null, "raman_active": true, "kinetic_energy": "Sr 58%, O 39%"}, {"frequency_cm-1": 175, "symmetry": "B2u (∥ b)", "relative_intensity": 37, "raman_active": false, "kinetic_energy": "Sr 39%, O 35%, Ge 26%"}, {"frequency_cm-1": 181, "symmetry": "B2g", "relative_intensity": null, "raman_active": true, "kinetic_energy": "O 87%", "motion": "turns GeO₄ groups"}, {"frequency_cm-1": 185, "symmetry": "B1g", "relative_intensity": null, "raman_active": true, "kinetic_energy": "Sr 76%, O 21%"}, {"frequency_cm-1": 195, "symmetry": "B1u (∥ c)", "relative_intensity": 24, "raman_active": false, "kinetic_energy": "O 39%, Sr 37%, Ge 24%"}, {"frequency_cm-1": 203, "symmetry": "B2g", "relative_intensity": null, "raman_active": true, "kinetic_energy": "O 41%, Sr 32%, Ge 27%"}, {"frequency_cm-1": 232, "symmetry": "B1g", "relative_intensity": null, "raman_active": true, "kinetic_energy": "O 45%, Sr 35%, Ge 20%"}, {"frequency_cm-1": 248, "symmetry": "B1u (∥ c)", "relative_intensity": 3, "raman_active": false, "kinetic_energy": "O 69%, Sr 21%", "motion": "turns GeO₄ groups"}, {"frequency_cm-1": 250, "symmetry": "B3u (∥ a)", "relative_intensity": 6, "raman_active": false, "kinetic_energy": "O 89%", "motion": "turns GeO₄ groups"}, {"frequency_cm-1": 253, "symmetry": "B2u (∥ b)", "relative_intensity": 5, "raman_active": false, "kinetic_energy": "O 90%", "motion": "turns GeO₄ groups"}, {"frequency_cm-1": 272, "symmetry": "B3g", "relative_intensity": null, "raman_active": true, "kinetic_energy": "O 86%", "motion": "turns GeO₄ groups"}, {"frequency_cm-1": 293, "symmetry": "Ag", "relative_intensity": null, "raman_active": true, "kinetic_energy": "O 100%", "motion": "bends GeO₄ groups"}, {"frequency_cm-1": 336, "symmetry": "Au", "relative_intensity": null, "raman_active": false, "kinetic_energy": "O 100%", "motion": "bends GeO₄ groups"}, {"frequency_cm-1": 341, "symmetry": "B3u (∥ a)", "relative_intensity": 43, "raman_active": false, "kinetic_energy": "O 70%, Ge 26%", "motion": "bends GeO₄ groups"}, {"frequency_cm-1": 350, "symmetry": "B1u (∥ c)", "relative_intensity": 90, "raman_active": false, "kinetic_energy": "O 82%", "motion": "bends GeO₄ groups"}, {"frequency_cm-1": 364, "symmetry": "Ag", "relative_intensity": null, "raman_active": true, "kinetic_energy": "O 99%", "motion": "bends GeO₄ groups"}, {"frequency_cm-1": 378, "symmetry": "B3g", "relative_intensity": null, "raman_active": true, "kinetic_energy": "O 81%, Ge 18%", "motion": "bends GeO₄ groups"}, {"frequency_cm-1": 397, "symmetry": "B2u (∥ b)", "relative_intensity": 76, "raman_active": false, "kinetic_energy": "O 74%, Ge 26%", "motion": "bends GeO₄ groups"}, {"frequency_cm-1": 398, "symmetry": "B1g", "relative_intensity": null, "raman_active": true, "kinetic_energy": "O 86%", "motion": "bends GeO₄ groups"}, {"frequency_cm-1": 431, "symmetry": "Au", "relative_intensity": null, "raman_active": false, "kinetic_energy": "O 100%", "motion": "bends GeO₄ groups"}, {"frequency_cm-1": 434, "symmetry": "B2g", "relative_intensity": null, "raman_active": true, "kinetic_energy": "O 77%, Ge 23%", "motion": "bends GeO₄ groups"}, {"frequency_cm-1": 664, "symmetry": "B1u (∥ c)", "relative_intensity": 79, "raman_active": false, "kinetic_energy": "O 84%, Ge 16%", "motion": "stretches Ge–O antisymmetrically"}, {"frequency_cm-1": 685, "symmetry": "B3u (∥ a)", "relative_intensity": 100, "raman_active": false, "kinetic_energy": "O 79%, Ge 21%", "motion": "stretches Ge–O antisymmetrically"}, {"frequency_cm-1": 691, "symmetry": "B3g", "relative_intensity": null, "raman_active": true, "kinetic_energy": "O 82%, Ge 18%", "motion": "stretches Ge–O antisymmetrically"}, {"frequency_cm-1": 694, "symmetry": "B1g", "relative_intensity": null, "raman_active": true, "kinetic_energy": "O 83%, Ge 17%", "motion": "stretches Ge–O antisymmetrically"}, {"frequency_cm-1": 710, "symmetry": "B2u (∥ b)", "relative_intensity": 78, "raman_active": false, "kinetic_energy": "O 80%, Ge 20%", "motion": "stretches Ge–O antisymmetrically"}, {"frequency_cm-1": 724, "symmetry": "B2g", "relative_intensity": null, "raman_active": true, "kinetic_energy": "O 81%, Ge 19%", "motion": "stretches Ge–O antisymmetrically"}, {"frequency_cm-1": 740, "symmetry": "Au", "relative_intensity": null, "raman_active": false, "kinetic_energy": "O 100%", "motion": "stretches Ge–O symmetrically"}, {"frequency_cm-1": 746, "symmetry": "Ag", "relative_intensity": null, "raman_active": true, "kinetic_energy": "O 100%", "motion": "stretches Ge–O symmetrically"}]}, "structure": {"origin_choice": 2, "cell": {"a": 6.574, "b": 10.463, "c": 13.05}, "sites": [["Sr", "16f", 0.125, 0.439, 0.125], ["Ge", "8a", 0.125, 0.125, 0.125], ["O", "32h", 0.0327, 0.2689, 0.4441]], "relaxed_in": "r²SCAN", "starting_structure": "a calculated one from the Alexandria database"}, "ground_state": {"method": "r²SCAN", "program": "dft", "energy_above_hull_meV_per_atom": 22, "magnetic_order": "none"}, "notes_on_the_results": {"notes": ["The second strongest line, at 350 cm⁻¹, is 90% as strong as the strongest, so a small error could make them change places.", "The Born charges, as means over directions and each element's atoms, are 2.44 for Sr, 2.88 for Ge and −1.94 for O. A line's dipole needn't follow from the mean Born charges, since their principal values run from −2.43 to −1.51 for O.", "The remaining notes are on the crystal's structure and ground state.", "The crystal lies 22 meV per atom above another structure of this formula, one from the Materials Project in space group Pna2_1."]}, "run_times": {"this_property": ["r²SCAN DFPT Γ-point phonons, permittivity and Born charges with their ground state (14 atoms, 45 k-points, further k-points of its own for the field's response): 28 s on 16 vCPUs (AMD EPYC)."]}}